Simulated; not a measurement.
{"material": "A free film of monoclinic (P2₁/c) Hf0.5Zr0.5O2 with (111) faces, 5 layers of cations thick, at its crystal's own lattice, with 1 × (NH3 taken up) on each face of the cell", "series": ["A free film of monoclinic (P2₁/c) Hf0.5Zr0.5O2 with (111) faces, 5 layers of cations thick, at its crystal's own lattice, with both faces ended alike. What changes is the ending.", "A free film of a compound in the phase monoclinic (P2₁/c) with (111) faces, 5 layers of cations thick, at its crystal's own lattice, with 1 × (NH3 taken up) on each face of the cell. What changes is the compound.", "A free film of Hf0.5Zr0.5O2 with faces that come from the fluorite cube's {111}, 5 layers of cations thick, at its crystal's own lattice, with 1 × (NH3 taken up) on each face of the cell. What changes is the phase and its face.", "A free film of monoclinic (P2₁/c) Hf0.5Zr0.5O2 with (111) faces, 5 layers of cations thick, at its crystal's own lattice, with n × (NH3 taken up) on each face of the cell. What changes is the number n."], "method": "Plane-wave PAW DFT in VASP 6.6.1, with static nuclei and a 600 eV cutoff, on a neutral periodic film of Zr10Hf10O40H6N2 with 14 Å of vacuum and a dipole correction. It was cut from the crystal's r²SCAN+rVV10 structure (indexed on a cell of 5.107, 5.209 and 5.268 Å at 90.0°, 99.2° and 90.0°), with a face of 7.295 × 7.409 Å at 115.0°. Hf and Zr fill alternate planes, which cross the film. Energies are on a 1×2 k-mesh that is shifted off Γ. Levels are on a 2×2 one with Γ, which can miss a band's edge, and so are HSE06's energies, as differences from r²SCAN+rVV10's. One-shot HSE06 is HSE06's energy and levels on r²SCAN+rVV10's orbitals, without self-consistency. There is no vibrational energy, substrate or electrode. The learned potential PET-MAD, with an electrostatic term of ours, relaxed 989 arrangements of a face on 1 cut of the crystal, with the inside held, and then 41 whole films. With its steps, r²SCAN+rVV10 relaxed 3 structures, and this is the lowest that keeps the phase. The others ended +0.18 and +0.20 eV from it. No larger cell was searched, and no other phase unless the film fell into it. Every atom was free, with no symmetry. The other functionals' values are single points on that structure and on its crystal's. By our own marks, a film keeps its phase if at most a twentieth of its middle layers' bonds break, as few are new, and as vectors they lie within 0.42 Å of the crystal's on average. A bond that moves by over 1.2 Å counts as broken.", "known_errors": ["r²SCAN+rVV10's adsorption energies of water, with no vibrations, against 10 heats measured on oxides' powders: 39% off on average (our mark is 25%), and 10 are too large in size; the changes between them are 59% off (mark 50%), and 26 of 33 go the right way. This missed our marks.", "r²SCAN+rVV10's adsorption energies of water and ammonia, with no vibrations, against 6 from thermal desorption off single faces of TiO2 and MgO: 24% off on average (our mark is 25%), and 5 are too large in size; the changes between them are 40% off (mark 50%), and 6 of 6 go the right way. This met our marks.", "r²SCAN+rVV10's surface energies with water, against 7 measured on powders: 62% off on average (our mark is 25%), and 0 are too large in size; the changes between them are 92% off (mark 50%), and 13 of 17 go the right way. This missed our marks.", "The crystals' ionisation energies in HSE06, one-shot or self-consistent, against 9 from photoemission on oxides and GaN: 7% off on average (our mark is 10%), and 3 are too large in size; the changes between them are 71% off (mark 50%), and 24 of 27 go the right way. This missed our marks.", "A search with twice the effort, from another seed, found a lower form, by over 0.02 J/m², in 3 of 34 films with an ending or moved ions that keep their phase. The largest gain was 0.09 J/m², or 8% of their mean surface energy.", "The records give the forms so found, but a film with no such start may have missed as much.", "With hydrogen on the faces, the levels depend on which of several nearly tied arrangements is lowest. In 33 of our first 94 watered films with several forms, those within 0.1 eV of each other differed by over 0.5 eV in the vacuum's step, and by up to 1.9 eV, or 30% of an ionisation energy.", "In PBEsol, Quantum ESPRESSO's energies for each area differ from VASP's by 1.1% on average, in 82 of our bare films.", "On average over the 306 of our bare Hf0.5Zr0.5O2 films that had both, one-shot HSE06 differs from self-consistent HSE06 by 0.2% in the energy for each area, +0.05 eV (+0.6%) in the ionisation energy and +0.13 eV (+2.4%) in the gap."], "thickness_at_the_crystal's_density_nm": 1.41, "r²SCAN+rVV10_phase": "Of the 56 bonds that its middle has as cut, it has broken 0, and it has made 0 new. As vectors they lie 0.05 Å from the crystal's. The coordination there is 6.7. So it keeps its phase.", "energies": {"about": "The film's energy over that of its crystal and the gases, for the area of its two faces, so it's their mean. The cell takes up 2 NH3, as free molecules at 0 K.", "surface_energy_J_per_m2": {"r²SCAN+rVV10": 1.117, "r²SCAN": 0.937, "PBEsol": 0.861, "LDA": 0.98, "one-shot HSE06": 0.871, "spread_as_percent_of_the_main_value": 23}, "the_compound's_usual_phase": "monoclinic (P2₁/c)", "the_film's_energy_over_that_phase's_crystal_and_the_gases_meV_per_cation": {"r²SCAN+rVV10": 341.6, "r²SCAN": 286.5, "PBEsol": 263.1, "LDA": 299.7, "one-shot HSE06": 266.2}, "coverage": "2.04 × (NH3 taken up) per nm²", "energy_of_the_change_from_the_bare_film_eV": {"for": "each (NH3 taken up)", "r²SCAN+rVV10": -1.609, "r²SCAN": -1.448, "PBEsol": -1.465, "LDA": -1.829, "one-shot HSE06": -1.294, "methods_agree_on_the_sign": "yes"}}, "r²SCAN+rVV10_stress": {"about": "The film's stress beyond its crystal's, as the mean of its two faces. It's positive where a face would shrink, and x is along the cell's first axis.", "surface_stress_N_per_m": {"xx": 4.38, "yy": 1.6, "xy": -1.13}}, "levels_eV": {"the_top's_vacuum_over_the_bottom's": {"r²SCAN+rVV10": 0.02, "r²SCAN": 0.02, "PBEsol": 0.02, "LDA": 0.01}, "about_the_edges": "Against the vacuum beside each face. The film's own edges are its last filled and first empty levels, wherever in the film they lie. The crystal's edges are those of the bulk, placed by the mean potential at the middle layers' cations, so they leave out surface states and confinement.", "the_film's_own_edges": {"r²SCAN+rVV10": {"top": {"ionisation_energy": 6.02, "electron_affinity": 1.68}, "bottom": {"ionisation_energy": 6.01, "electron_affinity": 1.67}, "gap": 4.34}, "one-shot HSE06": {"top": {"ionisation_energy": 6.77, "electron_affinity": 1.23}, "bottom": {"ionisation_energy": 6.76, "electron_affinity": 1.22}, "gap": 5.54}}, "the_crystal's_edges": {"r²SCAN+rVV10": {"top": {"ionisation_energy": 6.1, "electron_affinity": 1.83}, "bottom": {"ionisation_energy": 6.08, "electron_affinity": 1.82}, "gap": 4.27}, "one-shot HSE06": {"top": {"ionisation_energy": 6.83, "electron_affinity": 1.39}, "bottom": {"ionisation_energy": 6.81, "electron_affinity": 1.37}, "gap": 5.45}}, "change_in_the_crystal's_ionisation_energy_from_the_bare_film_as_the_faces'_mean": {"r²SCAN+rVV10": -1.19, "one-shot HSE06": -1.19, "methods_agree_on_the_sign": "yes"}}, "r²SCAN+rVV10_structure": {"about": "Coordinations are Hoppe's effective ones, with their weighted bond lengths. An anion's charge is Bader's, with its hydrogens'. A face's anions are those down to 1.2 Å under its outer layer of cations.", "space_group_within_0.05_A": "P1", "its_cut_leaves_two_like_faces": true, "the_crystal": {"coordination": 6.7, "bond_A": 2.134, "bader_charge_e": 2.66, "anions": ["4 O on 3 cations at 2.09 Å, -1.31 e", "4 O on 4 cations at 2.20 Å, -1.36 e"]}, "layers_of_cations_from_the_top": {"coordination": [5.9, 6.6, 6.7, 6.7, 5.9], "bond_A": [2.124, 2.13, 2.132, 2.13, 2.122], "bader_charge_e": [2.63, 2.67, 2.66, 2.66, 2.63]}, "spacings_between_them_A": [2.824, 2.831, 2.832, 2.823], "their_changes_from_the_crystal's_percent": [0.0, 0.2, 0.3, 0.0], "each_face's_anions_and_any_foreign_ones_inside": {"top": ["1 NH3 on 1 cation at 2.34 Å, +0.07 e", "2 O on 2 cations at 2.02 Å, -1.29 e", "4 O on 3 cations at 2.15 Å, -1.33 e", "2 O on 4 cations at 2.21 Å, -1.35 e"], "bottom": ["1 NH3 on 1 cation at 2.30 Å, +0.08 e", "2 O on 2 cations at 2.02 Å, -1.29 e", "4 O on 3 cations at 2.15 Å, -1.33 e", "2 O on 4 cations at 2.21 Å, -1.34 e"]}, "cell_A": [[7.295, 0.0, 0.0], [-3.13, 6.715, 0.0], [0.0, 0.0, 30.6]], "fractional_positions": {"H": "0.7867 0.4136 0.7707; 0.7164 0.5976 0.7661; 0.5658 0.3725 0.7467; 0.9952 0.7804 0.2536; 0.8415 0.5559 0.2348; 0.7755 0.7421 0.2293", "N": "0.7152 0.4745 0.7513; 0.8447 0.6806 0.2492", "O": "0.3329 0.2458 0.7203; 0.9818 0.3385 0.7123; 0.5308 0.9751 0.7096; 0.9572 0.8570 0.7036; 0.1790 0.6746 0.6694; 0.5787 0.5413 0.6653; 0.1186 0.1622 0.6505; 0.7618 0.2693 0.6464; 0.7070 0.9116 0.6290; 0.3477 0.0064 0.6227; 0.8979 0.6528 0.6155; 0.2980 0.5002 0.6092; 0.5349 0.3361 0.5747; 0.9365 0.1775 0.5673; 0.4829 0.8232 0.5623; 0.1420 0.9259 0.5530; 0.0559 0.5604 0.5386; 0.7118 0.6683 0.5310; 0.2601 0.3187 0.5209; 0.6593 0.1623 0.5161; 0.9002 0.9943 0.4823; 0.2992 0.8329 0.4768; 0.8463 0.4830 0.4685; 0.5082 0.5910 0.4603; 0.4224 0.2257 0.4460; 0.0744 0.3275 0.4370; 0.6224 0.9729 0.4301; 0.0246 0.8203 0.4238; 0.2616 0.6564 0.3898; 0.6615 0.4982 0.3822; 0.2102 0.1447 0.3767; 0.8575 0.2400 0.3694; 0.8013 0.8816 0.3523; 0.4393 0.9898 0.3488; 0.9824 0.6113 0.3325; 0.3796 0.4826 0.3295; 0.6024 0.3017 0.2952; 0.0274 0.1763 0.2877; 0.5753 0.8110 0.2871; 0.2307 0.9060 0.2781", "Hf": "0.2691 0.9917 0.6882; 0.8085 0.0531 0.6866; 0.6203 0.6449 0.5990; 0.1833 0.7142 0.5947; 0.9816 0.3052 0.5036; 0.5484 0.3797 0.5022; 0.3469 0.9665 0.4140; 0.9075 0.0330 0.4095; 0.2920 0.7227 0.3196; 0.6992 0.6161 0.3175", "Zr": "0.8599 0.5379 0.6816; 0.2686 0.4302 0.6804; 0.6523 0.1203 0.5892; 0.2116 0.1866 0.5847; 0.0112 0.7739 0.4967; 0.5772 0.8477 0.4951; 0.3762 0.4383 0.4040; 0.9381 0.5069 0.3997; 0.7514 0.1000 0.3113; 0.2895 0.1589 0.3098"}}, "run_times": ["a crystal's r²SCAN+rVV10 relaxation in VASP, with steps from PET-MAD (12 atoms): 255 s on 16 vCPUs (AMD EPYC).", "a search of the faces with the learned potential PET-MAD, 5 runs (60 to 68 atoms): 207 to 704 s each on 16 vCPUs (AMD EPYC, Intel Xeon).", "a film's r²SCAN+rVV10 relaxation in VASP, with steps from PET-MAD, 4 runs (60 to 68 atoms): 554 to 952 s each on 16 vCPUs (AMD EPYC, Intel Xeon).", "relaxations with the learned potential PET-MAD, 3 runs (60 to 68 atoms): 29 to 81 s each on 8 vCPUs (AMD EPYC, Intel Xeon).", "a film's single points in VASP, in r²SCAN+rVV10, r²SCAN, PBEsol and the LDA, with Bader's charges by critic2, 2 runs (60 to 68 atoms): 1,154 to 1,752 s each on 16 vCPUs (AMD EPYC, Intel Xeon).", "a film's one-shot HSE06 single point in VASP, after one in r²SCAN+rVV10 (68 atoms): 963 s on 32 vCPUs (AMD EPYC).", "a crystal's single points in VASP, in r²SCAN+rVV10, r²SCAN, PBEsol and the LDA, with Bader's charges by critic2 (12 atoms): 268 s on 8 vCPUs (AMD EPYC).", "a crystal's one-shot HSE06 single point in VASP, after one in r²SCAN+rVV10, 2 runs (12 atoms): 210 to 264 s each on 8 vCPUs (AMD EPYC).", "a crystal's single points in VASP, in r²SCAN+rVV10, r²SCAN, PBEsol and the LDA, with Bader's charges by critic2 (12 atoms): 322 s on 16 vCPUs (AMD EPYC).", "a film's one-shot HSE06 single point in VASP, after one in r²SCAN+rVV10 (60 atoms): 1,545 s on 16 vCPUs (AMD EPYC).", "a molecule's r²SCAN+rVV10 relaxation in VASP, and its single points in the other functionals (4 atoms): 344 s on 16 vCPUs (Intel Xeon)."]}